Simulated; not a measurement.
{"step": "SiCl3N(CH3)2* → SiCl2N(CH3)2* + Cl*", "face": "NbSi₂(10-12)", "about": "Part of a network of reactions for the thermal atomic layer deposition of NbSi2 on itself. The slab was cut from the crystal at rev-vdW-DF2's lattice (a = 4.810, c = 6.607 Å), and is 7.6 Å thick, with its lowest 52% of atoms held and Si outermost. In rev-vdW-DF2 it had the lowest surface energy, by only 1 to 3%, of 24 endings of 6 low-index faces that aren't polar, each in its smallest cell, at chemical potentials midway between those of the film's equilibria with its two neighbouring solids. In rev-vdW-DF2's tests of this slab with Cl, CO and an adatom, a finer k-mesh than the energies' moved an energy of adsorption by up to 0.006 eV (0.5%), a wider cell (where the site was the same) by 0.01 eV (1.0%), and more held layers by 0.03 eV (2.5%), where the percentages are of those energies' mean size.", "method": "Plane-wave PAW DFT in our DFT code. rev-vdW-DF2 made the structures and vibrations, from starts that learned potentials proposed, and r²SCAN+rVV10, optB88-vdW and RPBE are single points on those structures. optB88-vdW is close kin to rev-vdW-DF2, so their agreement shows little, and RPBE has no dispersion, so it binds large fragments too weakly. A star marks what is adsorbed. Each fragment is alone in its cell on a clean face, where a film that grows is crowded and rough. Energies are electronic, with no zero-point energy unless they say so. The slab is Nb27Si60, with its lowest 45 atoms held, in a cell of 1.53 nm² by 25 Å, with a dipole correction. Its k-mesh is 2×2 shifted for structures and 3×3 shifted for energies, which are extrapolated from a Gaussian smearing of 0.2 eV. Each energy had a search for lower electronic states. rev-vdW-DF2's also tested for a magnet, and the other methods have spin only where it found one. Wavenumbers are with the slab held still, so by the reduced mass the stretch of a bond to one of its atoms is too low, by up to about half where that atom is much the lighter. Reactants and products are each at their lowest found, and apart, from runs that aren't among those timed here. For a metal complex that any cycle doses, a whole silane, H2, O2, O3 and N2O, that is only among the forms in which it lands from the gas. Free molecules and solids were relaxed in rev-vdW-DF2 too, in cells and meshes of their own, and each method has one cutoff for them and the slab. Atoms count as bonded within 1.22 times the sum of their covalent radii plus 0.1 Å, and hollows of different stacking aren't told apart.", "search": "The learned potential PET-MAD began 18 scans and 40 guesses with the bonds half made, and refined the lowest, which it also tried at 24 other places. Another learned potential climbed from 32 copies of the lowest tops. DFT tried 4 of the lowest paths, and a lower one may exist. Moves between sites and conformers are taken to be faster than the step. One calculator jumped between all these structures, which is the likely cause of any warning on its trajectory's energy.", "known_errors": ["Against 15 barriers of small molecules on Ru, Rh, Ir and NiAl, derived from measurements (three are those of functionals that match molecular beams, one of them RPBE), the mean absolute error was 0.41 eV (46% of the mean size) in rev-vdW-DF2, 0.50 (55%) in r²SCAN+rVV10, 0.35 (39%) in optB88-vdW and 0.16 (18%) in RPBE. On average rev-vdW-DF2 put the 7 from the gas 0.56 eV (77%) too low, the 5 splittings on the surface 0.29 eV (31%) too low and the 3 recombinations 0.28 eV (22%) too high. In rev-vdW-DF2, 29 differences between them of over 0.2 eV (0.87 on average) were 58% off, and 86% had the right sign. So rev-vdW-DF2 missed our pass mark (0.2 eV and 25%, with differences under 50% off and 85% right in sign). RPBE met it. Trends between faces are barely tested. No measured case had a halogen, a precursor or a large ligand, or was on Mo or a silicide.", "A random 162 steps were searched again on PET-MAD alone, about three times as hard and from another seed. In rev-vdW-DF2 its top was over 0.1 eV lower (about 14% of a typical barrier) in 24, and that much higher in 11. Only 10 of the lower ones were converged saddles that lead to the products, and those were at most 0.5 eV lower.", "As a test of the program alone, VASP made r²SCAN+rVV10 single points on the same structures for 1099 steps of smaller fragments without spin. Its barriers differed from our DFT code's by a mean 0.004 eV (0.6% of their mean size), and by at most 0.03."], "outcome": "The top is a saddle that was converged on DFT's forces, with a negative curvature along its mode. DFT relaxations from its two sides gave the structures before and after it. Those could stop at 0.05 eV/Å, so either may be a shelf and no true minimum.", "top_above_the_reactants_eV": {"rev-vdW-DF2": 0.49, "r²SCAN+rVV10": 0.58, "optB88-vdW": 0.62, "RPBE": 0.91, "range": "0.42 eV, 65% of their mean size (0.13 eV without RPBE)"}, "top_above_the_free_molecule_eV": {"rev-vdW-DF2": -0.22, "r²SCAN+rVV10": -0.14, "optB88-vdW": -0.22, "RPBE": 1.3, "range": "1.52 eV, 323% of their mean size (0.08 eV without RPBE)", "signs": "differ, but only by RPBE's"}, "reaction_energy_eV": {"rev-vdW-DF2": -1.52, "r²SCAN+rVV10": -1.59, "optB88-vdW": -1.38, "RPBE": -1.1, "range": "0.49 eV, 35% of their mean size (0.21 eV without RPBE)", "signs": "agree"}, "rates": {"about": "By transition-state theory, at kT/h over the highest in free energy of the top and the two sides, with no tunnelling, diffusion or count of equivalent paths. Where two fragments meet, a constant is per site, and is to be multiplied by both coverages. The adsorbate's atoms vibrate harmonically on a rigid slab, with imaginary modes and those under 50 cm⁻¹ raised to that, which understates the entropy of what is loosely bound.", "°C": [200, 300, 400], "forward": {"rev-vdW-DF2_zero_point_change_to_the_top_eV": -0.01, "rev-vdW-DF2_prefactor_over_the_top_at_300_°C_per_s": "3.5e+11", "log10_rate_constant_per_s": {"rev-vdW-DF2": [6.4, 7.3, 8.0], "r²SCAN+rVV10": [5.4, 6.5, 7.3], "optB88-vdW": [5.1, 6.2, 7.0], "RPBE": [1.9, 3.6, 4.8], "range": [4.5, 3.7, 3.2], "range_without_RPBE": [1.3, 1.1, 1.0]}}, "backward": {"rev-vdW-DF2_zero_point_change_to_the_top_eV": -0.01, "rev-vdW-DF2_prefactor_over_the_top_at_300_°C_per_s": "5.8e+12", "log10_rate_constant_per_s": {"rev-vdW-DF2": [-8.6, -4.9, -2.2], "r²SCAN+rVV10": [-10.3, -6.3, -3.4], "optB88-vdW": [-8.4, -4.7, -2.0], "RPBE": [-8.6, -4.8, -2.2], "range": [1.9, 1.6, 1.4], "range_without_RPBE": [1.9, 1.6, 1.4]}}, "from_the_gas": {"about": "Of an ideal gas that is trapped at every collision, and then either leaves or takes this step, on 15 sites a nm².", "collisions_per_site_and_s_at_10_Pa": [6000.0, 5500.0, 5100.0], "log10_chance_per_collision": {"rev-vdW-DF2": [-4.4, -4.6, -4.7], "r²SCAN+rVV10": [-5.3, -5.3, -5.4], "optB88-vdW": [-4.4, -4.7, -4.8], "RPBE": [-20.6, -18.0, -16.1], "range": [16.2, 13.4, 11.4], "range_without_RPBE": [0.9, 0.7, 0.7]}}}, "in_rev-vdW-DF2": {"apart": {"SiCl3N(CH3)2*": "no bond to the slab", "SiCl2N(CH3)2*": "N to 1 Si; Si to 1 Nb and 1 Si", "Cl*": "Cl to 1 Nb and 1 Si"}, "along_the_path": {"before": {"eV_against_the_top_on_the_structures_mesh": -0.46, "parting_Si10–Cl11_Å": 2.04, "bonded": "no bond to the slab"}, "top": {"eV_against_the_top_on_the_structures_mesh": 0.0, "parting_Si10–Cl11_Å": 2.2, "bonded": "N to 1 Si; Si to 1 Nb and 1 Si; Cl to 1 Nb"}, "after": {"eV_against_the_top_on_the_structures_mesh": -0.59, "parting_Si10–Cl11_Å": 3.06, "bonded": "N to 1 Si; Si to 1 Nb and 1 Si; Cl to 1 Nb and 1 Si"}}, "at_the_top": {"bonds_to_the_slab_Å": {"N5–Si(s)": [1.99], "Si10–Si(s)": [2.7], "Si10–Nb(s)": [3.22], "Cl11–Nb(s)": [2.74]}, "own_bonds_Å": {"C1–N5": 1.49, "N5–C6": 1.49, "N5–Si10": 1.87, "Si10–Cl11": 2.2, "Si10–Cl12": 2.1, "Si10–Cl13": 2.13}, "bader_charge_e": -0.55, "bader_charges_e": {"C1": 0.27, "N5": -1.52, "C6": 0.27, "Si10": 2.35, "Cl11": -0.7, "Cl12": -0.73, "Cl13": -0.72}, "work_function_eV": {"clean": 4.98, "with_it": 4.7}, "d_band_centre_of_the_bonded_atoms_when_clean_eV": 0.64, "largest_move_of_a_slab_atom_Å": 0.19, "wavenumbers_cm-1": "72i 53 56 59 89 101 122 145 187 202 219 223 238 252 279 300 380 420 487 502 558 858 993 1067 1091 1140 1203 1378 1406 1419 1427 1439 1447 2938 2940 3013 3016 3036 3041", "structure_Å": "C1 0.00 0.00 2.50; H2 -0.01 0.03 3.59; H3 -0.20 1.00 2.09; H4 0.98 -0.34 2.14; N5 -1.03 -0.97 2.02; C6 -0.72 -2.32 2.56; H7 -0.72 -2.28 3.66; H8 0.28 -2.62 2.20; H9 -1.46 -3.05 2.21; Si10 -2.78 -0.36 2.32; Cl11 -2.93 1.82 2.02; Cl12 -4.06 -2.01 2.37; Cl13 -2.67 -0.12 4.43; Si(s) -1.36 -0.84 0.06; Nb(s) -3.09 1.00 -0.58"}}, "notes": ["SiCl3N(CH3)2* is taken as it lands from the gas, with no full bond from its Si to the slab. A form with one may be much lower, and may be the one in which it lands on another face.", "In RPBE the reactant lies above the free molecule at this structure, so that method's rates here mean little."], "run_times": ["a search for a fragment's poses with the learned potential PET-MAD (100 atoms): 760 s on 16 vCPUs (AMD EPYC).", "a search for a step's saddles with the learned potential PET-MAD (100 atoms): 1,507 s on 16 vCPUs (AMD EPYC).", "rev-vdW-DF2 search for a saddle and its ends in our DFT code, with the learned potential PET-MAD choosing the steps, 2 runs (100 atoms): 840 to 1,568 s each on 16 vCPUs (AMD EPYC, Intel Xeon).", "rev-vdW-DF2 relaxation of a slab in our DFT code (87 atoms): 33 s on 16 vCPUs (AMD EPYC).", "rev-vdW-DF2 single point on a slab in our DFT code, with a search for lower electronic states, 3 runs (87 to 100 atoms): 16 to 258 s each on 16 vCPUs (AMD EPYC).", "r²SCAN+rVV10 single point on a slab in our DFT code, with a search for lower electronic states, 2 runs (87 to 100 atoms): 89 to 132 s each on 16 vCPUs (AMD EPYC).", "optB88-vdW single point on a slab in our DFT code, with a search for lower electronic states, 2 runs (87 to 100 atoms): 48 s each on 16 vCPUs (AMD EPYC).", "RPBE single point on a slab in our DFT code, with a search for lower electronic states, 2 runs (87 to 100 atoms): 24 to 65 s each on 16 vCPUs (AMD EPYC, Intel Xeon).", "searches for saddles and their ends with a learned potential, and not DFT (100 atoms): 29 s on one shared H100.", "rev-vdW-DF2 force constants of an adsorbate by finite differences in our DFT code, 3 runs (100 atoms): 436 to 487 s each on 16 vCPUs (AMD EPYC, Intel Xeon)."]}